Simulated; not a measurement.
{"formula": "LuOI", "space_group": "P4/nmm", "property": "electronic permittivity and Born charges", "method": {"name": "HSE06 perturbation theory, with the ions held, on the structure from r²SCAN+rVV10", "program": "dft", "known_error": "In our tests of HSE06 on 19 crystals without moments, the electronic permittivity was typically 2% from the measured one, and at worst 35% too low."}, "notes": ["The indices and the reflectance, at normal incidence, hold well below the gap and above the vibrations, and the polarisability is by Clausius and Mossotti's relation. A single permittivity is a mean over directions, and the single index and the reflectance follow from the mean electronic permittivity. The principal indices are listed lowest first, and the birefringence is their spread.", "Tensors have x along a and y in the plane of a and b, and a Born tensor is that of the atom at its site's listed position, with a row for each direction of the field.", "The structure's stability wasn't tested in HSE06.", "The values leave out spin–orbit coupling.", "The remaining notes are on the crystal's structure and ground state.", "The gap in r²SCAN+rVV10 is typically 20 to 30% too narrow, by our tests.", "With spin–orbit coupling a gap in r²SCAN+rVV10 is usually too narrow, so it needn't be nearer the real one than the gap without."], "values": {"electronic_permittivity": 4.47, "refractive_index": 2.11, "principal_refractive_indices": [1.991, 2.174, 2.174], "birefringence": 0.183, "reflectance_below_the_gap": 0.128, "electronic_polarisability_Å3_per_formula_unit": 8.66, "electronic_permittivity_tensor": [[4.72, 0, 0], [0, 4.72, 0], [0, 0, 3.96]], "born_charges_e": [{"site": "Lu", "mean": 3.82, "tensor": [[4.27, 0, 0], [0, 4.27, 0], [0, 0, 2.92]]}, {"site": "O", "mean": -2.63, "tensor": [[-2.84, 0, 0], [0, -2.84, 0], [0, 0, -2.2]]}, {"site": "I", "mean": -1.2, "tensor": [[-1.43, 0, 0], [0, -1.43, 0], [0, 0, -0.72]]}]}, "structure": {"origin_choice": 2, "cell": {"a": 3.842, "c": 9.159}, "sites": [["Lu", "2c", 0.25, 0.25, 0.116], ["O", "2a", 0.75, 0.25, 0], ["I", "2c", 0.25, 0.25, 0.6788]], "relaxed_in": "r²SCAN+rVV10", "starting_structure": "a measured one from the Crystallography Open Database"}, "ground_state": {"method": "r²SCAN+rVV10", "program": "dft", "energy_above_hull_meV_per_atom": 0, "magnetic_order": "none"}, "run_times": {"this_property": ["HSE06 single point (6 atoms, 16 k-points): 6 s on 16 vCPUs (AMD EPYC).", "HSE06 DFPT permittivity and Born charges with their ground state (6 atoms, 16 k-points, 16-point k-mesh for the field's response in a reduced basis, 320-point k-mesh for the sum of the electric susceptibility, 3×3×3 k-mesh for the exact exchange in that response): 7.2 min on 32 vCPUs (AMD EPYC).", "Together these used 3.8 vCPU-hours."]}}